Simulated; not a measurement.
{"formula": "CaPb2SnBr8", "space_group": "P2/m", "property": "band gap", "method": {"name": "HSE06, without phonons or spin–orbit coupling, but for the values that name the coupling", "program": "dft", "known_error": "In our tests on ten halides of Tl or Pb, HSE06 without spin–orbit coupling missed the measured gap by 0.3 eV on average, either way."}, "notes": ["HSE06's band edges were sought on its k-mesh, at points where the ground state's bands lie at or near their edges, and where its own levels pointed to a narrower gap. So a place that symmetry doesn't fix is usually taken from those bands, and is only rough.", "The change that spin–orbit coupling makes to the gap is from HSE06 made self-consistent with it.", "In our tests on five halides of Tl or Pb, HSE06's gap with the coupling was 0.4 to 1.0 eV narrower than the measured one.", "Coordinates of k are in the reciprocal axes of the conventional cell."], "values": {"band_gap_eV": 3.11, "gap_type": "indirect", "valence_top_at": "zone-boundary point k = (0, 0.5, 0)", "conduction_bottom_at": "near k = (0.18, 0, −0.05)", "least_direct_gap_eV": 3.47, "least_direct_gap_at": "zone-boundary point k = (0, 0.5, 0)", "band_gap_with_spin_orbit_eV": 2.58, "least_direct_gap_with_spin_orbit_eV": 2.93}, "structure": {"cell": {"a": 6.703, "b": 8.82, "c": 7.046, "beta": 90.16}, "sites": [["Ca", "1a", 0, 0, 0], ["Pb", "2l", 0.5, 0.2475, 0.5], ["Sn", "1b", 0, 0.5, 0], ["Br", "2m", 0.2377, 0, 0.6574], ["Br", "2n", 0.2431, 0.5, 0.6508], ["Br", "4o", 0.246, 0.2442, 0.144]], "relaxed_in": "r²SCAN+rVV10", "starting_structure": "a calculated one from the Alexandria database"}, "ground_state": {"method": "r²SCAN+rVV10", "program": "dft", "energy_above_hull_meV_per_atom": 41, "band_gap_eV": 2.7, "band_gap_with_spin_orbit_eV": 2.17, "magnetic_order": "none"}, "run_times": {"this_property": ["HSE06 single point with band energies, 2 runs (12 atoms): 15 s (8 k-points, bands at 3 k-points) and 20 s (24 k-points, bands at 6 k-points) on 16 vCPUs (Intel Xeon).", "HSE06+SOC single point with band energies (12 atoms, 8 k-points, bands at 3 k-points): 40 s on 16 vCPUs (AMD EPYC).", "Together these used 20 vCPU-minutes."]}}